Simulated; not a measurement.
{"formula": "YMn3Al9", "space_group": "C2/m", "property": "magnetic moments under pressure", "method": {"name": "r²SCAN, from cells of slightly less and more volume with the shape and atoms relaxed, at 0 K", "program": "dft", "known_error": "In our tests of r²SCAN on three strongly magnetic metals, the net moment's fall with pressure was within 12% of the measured one in two of them, but three times too small in YFe₂, and in 29 crystals whose d ln m/d ln V was 1 or more, another meta-GGA found no magnetic order in half, and typically differed by a factor of two in the rest."}, "notes": ["The remaining notes are on the crystal's structure and ground state.", "r²SCAN can give a metal moments that are too large, or that the real one lacks, and can choose the wrong order."], "caution": "The crystal's structure or ground state is in some doubt; see the notes after the results.", "structure": {"cell": {"a": 5.104, "b": 12.735, "c": 6.766, "beta": 111.46}, "sites": [["Y", "2a", 0, 0, 0], ["Mn", "2d", 0, 0.5, 0.5], ["Mn", "4e", 0.25, 0.25, 0], ["Al", "2c", 0, 0, 0.5], ["Al", "8j", 0.0987, 0.388, 0.2171], ["Al", "8j", 0.1804, 0.1755, 0.3431]], "relaxed_in": "r²SCAN", "starting_structure": "a guess, made by putting other elements into another crystal's structure, and relaxing or resizing it with learned potentials"}, "values": {"log_moment_slope_with_log_volume": 1.67, "hydrostatic_bulk_modulus_GPa": 91.6}, "ground_state": {"method": "r²SCAN", "program": "dft", "energy_above_hull_meV_per_atom": 0, "magnetic_order": "antiferromagnetic", "kind_of_order_is_decided_in_this_method": false}, "notes_on_the_results": {"notes": ["With 2% less and more volume (steps of 0.02 in ln V), and the shape and atoms relaxed, in the same magnetic order, the pressure changes by +1.91 and −1.75 GPa, which is a bulk modulus of 91.6 GPa. Each 1% of volume changes a by 0.38%, b by 0.30% and c by 0.32%, and the angles too.", "The integral of the spin density's size, which is 0.78 μB per atom, changes by −3.41% when squeezed and by +3.26% when stretched, so d ln m/d ln V is 1.67.", "The remaining notes are on the crystal's structure and ground state.", "The magnetic order is undecided, since the lowest states are too close to rank with confidence.", "Against the structure on which the magnetic orders were first compared, the lowest one's relaxation strains the crystal by up to 1.9%."]}, "run_times": {"this_property": ["r²SCAN relaxation in a fixed cell, 7 runs (26 atoms, 216 k-points, spin-polarised): from 54 s (1 step) to 99 s (3 steps) on 16 vCPUs (AMD EPYC), summing to 9.4 min."]}}